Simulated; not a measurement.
{"formula": "Sr2CeHfAs4", "space_group": "P2/m", "property": "spin–orbit splittings at the band edges", "method": {"name": "r²SCAN with spin–orbit coupling", "program": "our DFT code", "known_error": "In our tests on 11 semiconductors with no atom heavier than tellurium, r²SCAN's split-off energies were typically 5% under the measured ones (in Carrier and Wei, arXiv:cond-mat/0403409), while its gaps are usually too narrow, and its spin splittings have had only one test against measurement (Sakano et al., arXiv:1205.3005)."}, "notes": ["The bands, and so the gap, were made self-consistent with spin–orbit coupling, with no atom moved.", "The crystal has an inversion, which with time reversal keeps every level twofold, so no band's spins are split.", "The remaining notes are on the crystal's structure and ground state.", "r²SCAN leaves the 4f electron of trivalent Ce at the Fermi level, which can make an insulator a metal. A partly filled 4f shell has several states in r²SCAN, and a calculation can end in one that is up to 0.1 eV per atom above the lowest."], "caution": "The crystal's structure or ground state is in some doubt; see the notes after the results.", "structure": {"cell": {"a": 7.192, "b": 4.154, "c": 7.438, "beta": 108.63}, "sites": [["Sr", "1a", 0, 0, 0], ["Sr", "1e", 0.5, 0.5, 0], ["Ce", "1f", 0, 0.5, 0.5], ["Hf", "1g", 0.5, 0, 0.5], ["As", "2m", 0.253, 0, 0.7173], ["As", "2n", 0.2742, 0.5, 0.2873]], "relaxed_in": "r²SCAN+rVV10", "starting_structure": "a calculated one from the Alexandria database"}, "values": {"r²SCAN_gap_without_the_coupling_eV": 0.37, "r²SCAN_gap_with_the_coupling_eV": 0.34, "valence_top_at": "Γ", "conduction_bottom_at": "Γ", "valence_split_off_energy_eV": 0.13, "valence_spin_splitting_meV": 0, "valence_spin_splitting_coefficient_α_eV_Å": 0, "conduction_spin_splitting_meV": 0, "conduction_spin_splitting_coefficient_α_eV_Å": 0}, "ground_state": {"method": "r²SCAN+rVV10", "program": "our DFT code", "energy_above_hull_meV_per_atom": 14, "magnetic_order": "none"}, "repeats": [{"of": "a study of the band edges with spin–orbit coupling", "report": ["VASP calculated the crystal again in r²SCAN with spin–orbit coupling, self-consistently and with no atom moved. VASP's levels were taken at the k-points of our DFT code's edges. The bands without the coupling are our DFT code's.", "Band gap with the coupling: 0.34 eV, direct, at Γ.", "Without the coupling, the valence edge at Γ has three levels within 131 meV. With it, the second pair of levels there lies 53 meV lower than the first, and the third 197 meV lower. That fits one threefold level which the crystal field has split, with a split-off energy of 132 meV, though the levels' orbitals weren't examined.", "Without the coupling, the conduction edge isn't a threefold level that lies clear of the other bands, so it gets no split-off energy.", "The crystal has an inversion, which with time reversal keeps every level twofold, so no band's spins are split."]}], "notes_on_the_results": {"notes": ["Without the coupling, the valence edge at Γ has three levels within 131 meV. With it, the second pair of levels there lies 51 meV lower than the first, and the third 195 meV lower. That fits one threefold level which the crystal field has split, with a split-off energy of 129 meV, though the levels' orbitals weren't examined.", "Without the coupling, the conduction edge isn't a threefold level that lies clear of the other bands, so it gets no split-off energy.", "The remaining notes are on the crystal's structure and ground state.", "In r²SCAN+rVV10, a gap as narrow as this crystal's is often half the real one, or less.", "Its Ce comes out tetravalent, with no moment, which is doubtful in a compound without N, O, F or Cl: in our tests Ce was trivalent in all 30 such compounds that had a gap and a measured structure, though most of their formulas ask for that. So the real crystal, if it exists, may have moments on Ce, and then a narrower gap or none, whatever the method's usual error."]}, "run_times": {"this_property": ["Our DFT code, r²SCAN single point, 2 runs (8 atoms): 10 s (50 k-points) and 23 s (200 k-points) on 4 vCPUs (Intel Xeon).", "Our DFT code, r²SCAN single point with band energies (8 atoms, 120 k-points, bands at 184 k-points): 14 s on 16 vCPUs (Intel Xeon).", "Our DFT code, r²SCAN single point with band energies (8 atoms, 120 k-points, bands at 21 k-points): 21 s on 4 vCPUs (Intel Xeon).", "Our DFT code, r²SCAN+SOC single point with band energies (8 atoms, 80 k-points, with a search for the band edges over many further k-points): 24 s on 16 vCPUs (Intel Xeon).", "Together these used 14 vCPU-minutes."]}}